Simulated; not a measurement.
{"material": "amorphous SiO₂/largely crystalline HfO₂ with an oxide layer of 75% Sr and 25% Mo", "family": "dipole layers between amorphous silica and largely crystalline hafnia", "design": {"dopant": "Sr", "codopant": "Mo", "share": 25}, "added_cations_1e14_per_cm2": {"Mo": 1.81, "Sr": 5.44}, "method": "Learned potentials made this structure. NEP89 quenched the two films, and PET-MAD relaxed them, and then, with every mass set to 25 u, melted the middle of the stack at 5000 K, held it at 3200 K for 4.5 ps, cooled it to 1400 K in 9 ps and then to 100 K, and relaxed it. r²SCAN at 500 eV (PAW, Γ point, dipole correction) then relaxed it for up to 12 steps, towards 0.12 eV/Å. Atoms tagged 0 stayed where the potentials put them, and those tagged 2 moved as one body. The undoped stacks' and crystalline oxides' values were calculated beforehand in the DFT code, with the same PAW files. A threshold shift is the vacuum step of a blank, which is the same stack with a layer of HfO₂, less this stack's.", "check_against_measurements": "This method missed its check: for six elements, differences between mean shifts were 0.32 V off, where 0.25 was allowed and predicting no change gives 0.44. That supports a large change's direction, and not its size. The other quantities are unchecked. No measured shift was compared for Mo. Measured with Sr alone, in other stacks: the most negative of five caps of unknown dose (Kirsch et al., Applied Physics Letters, 2008), whose shifts were 0.25 to 0.6 V in size (Sivasubramani et al., VLSI Symposium 2007).", "limits": "There is no silicon channel, gate metal or fixed charge, and the layer was put at the interface by hand. The potentials have no explicit long-range electrostatics. PET-MAD's energies favour large dipoles more than r²SCAN's do, so it probably exaggerates differences between layers. The slab's free faces can set its gap. The melt's height is fixed by an assumed volume for each oxide, which the added thickness mostly repeats.", "note": "This is one small glass. Its step scatters from glass to glass by 0.6 to 1.2 V, depending on the layer, so only the mean of many is a prediction. A state's shares are as the DFT code divides it among the atoms, and another division would give other shares.", "zero_of_the_shifts": "The blank only adds HfO₂ to HfO₂, which should shift nothing, yet its vacuum step lies 0.26 ± 0.05 V from that of the stack with no layer, for an unknown cause. So the zero of these shifts is unsure by about that much, and those from the blank were mostly more negative than the measured ones.", "threshold_shift_of_all_cells_V": {"mean": -0.851, "standard_error": 0.081, "cells": 127, "mean_from_the_stack_with_no_layer": -0.588}, "r2SCAN": {"vacuum_step_hafnia_less_silica_eV": 0.824, "slab_gap_eV": 2.332, "highest_filled_state_shares": {"O": 0.94, "Si": 0.0, "Hf": 0.04, "Mo": 0.0, "Sr": 0.02}, "lowest_empty_state_shares": {"O": 0.37, "Si": 0.01, "Hf": 0.02, "Mo": 0.58, "Sr": 0.01}, "threshold_shift_V": -2.6, "largest_force_left_eV_per_angstrom": 0.086, "dopants": {"Mo": {"effective_coordination_number": 4.05, "oxygen_bond_angstrom": 1.798, "share_of_its_oxygens_on_Si": 0.4, "share_of_its_oxygens_on_Hf": 0.2}, "Sr": {"effective_coordination_number": 4.8, "oxygen_bond_angstrom": 2.494, "share_of_its_oxygens_on_Si": 0.55, "share_of_its_oxygens_on_Hf": 0.38}}, "Si_O_Si_bridges": 42, "oxygens_on_one_Si": 12, "O_O_bonds": 0}, "structure_from_the_learned_potentials": {"cell_angstrom": [10.5, 10.5, 30.0], "elements": "O O Si O Si Si Si O O O O Si O O O O O O O Si O Si O Si O Si Si O O Si O Si O O O O O Si O O Si O Si Si O O Si O O O O Si Si O O O Si O Si O O O O O O O O Si O Si Si O O O O O Hf O O Hf Hf Hf O O Hf O O O O O Hf O O Hf Hf Hf Hf O O O O O Hf O Hf O O O Hf O O O O O O O Hf Hf Hf Hf Hf O Hf Hf O O O O O O Hf O O Hf O O O Hf O O Hf O O O Mo O Sr O Sr Sr O O Sr O O Sr Sr O O O O O O Mo", "tags": "10101110010010010110101010010010010000111011101000000100111001110110001011212111111121122221121212111121122121122222111111212111111121111221111111111111111111111111", "positions_angstrom": [[3.375, 1.217, 10.088], [4.858, 1.587, 7.753], [4.796, 6.595, 9.683], [4.294, 5.002, 6.831], [0.374, 3.529, 11.576], [2.734, 1.81, 11.539], [2.465, 5.459, 14.687], [9.667, 4.363, 6.236], [8.791, 8.791, 8.379], [1.164, 2.125, 11.249], [9.619, 6.216, 7.899], [8.195, 3.984, 6.856], [3.874, 5.511, 10.493], [8.882, 0.385, 5.284], [7.023, 5.058, 6.5], [9.564, 3.51, 10.662], [2.601, 3.229, 6.02], [2.907, 0.697, 12.61], [6.865, 3.695, 10.81], [2.325, 1.642, 6.12], [9.772, 6.977, 12.707], [7.65, 1.052, 6.13], [5.153, 8.066, 13.521], [9.894, 7.629, 8.635], [4.599, 8.401, 16.202], [5.708, 5.776, 7.088], [1.197, 8.036, 6.36], [8.755, 5.788, 15.797], [0.794, 8.129, 7.957], [0.125, 5.529, 6.805], [5.496, 7.341, 10.939], [8.999, 10.402, 8.385], [2.305, 1.253, 7.724], [2.964, 4.476, 15.861], [0.942, 1.291, 5.378], [7.701, 0.554, 7.682], [5.988, 5.991, 8.676], [3.509, 1.893, 8.63], [3.164, 8.279, 11.837], [5.356, 9.886, 11.512], [2.96, 4.725, 11.586], [0.524, 9.231, 5.507], [4.742, 8.518, 11.944], [4.76, 7.364, 14.975], [3.036, 5.16, 13.144], [8.339, 3.732, 8.453], [9.995, 8.472, 13.495], [3.242, 3.494, 8.64], [4.696, 9.592, 7.196], [5.389, 7.23, 6.426], [7.774, 2.646, 6.077], [4.857, 0.524, 6.495], [4.173, 8.086, 7.104], [8.341, 5.796, 10.647], [3.883, 7.493, 8.598], [3.593, 0.827, 5.511], [8.194, 4.158, 10.086], [9.038, 0.918, 15.071], [9.132, 7.093, 11.215], [1.544, 5.079, 7.465], [6.196, 0.616, 5.597], [10.303, 9.502, 12.173], [3.594, 3.197, 11.684], [10.352, 7.435, 10.168], [0.556, 6.672, 5.739], [9.247, 0.173, 9.979], [1.432, 4.688, 11.065], [10.387, 0.167, 5.864], [2.803, 8.039, 6.243], [2.924, 4.26, 7.235], [8.859, 9.939, 11.428], [10.269, 0.291, 7.475], [5.075, 2.723, 21.461], [8.558, 0.956, 21.911], [6.158, 4.469, 22.892], [0.608, 8.019, 20.498], [1.883, 6.215, 23.869], [5.113, 6.213, 21.444], [5.616, 0.651, 18.004], [1.621, 6.227, 20.103], [6.818, 5.287, 16.722], [3.622, 1.111, 18.008], [3.13, 1.007, 20.05], [8.553, 8.086, 21.933], [9.568, 0.967, 23.646], [5.701, 8.392, 18.842], [0.676, 0.983, 20.769], [6.156, 0.969, 22.899], [8.354, 2.716, 23.993], [3.213, 7.967, 23.83], [7.046, 6.221, 22.274], [0.838, 5.645, 14.84], [3.192, 7.819, 20.127], [1.884, 9.713, 23.872], [4.152, 7.965, 21.981], [7.047, 2.718, 22.274], [1.524, 2.765, 20.206], [8.352, 6.211, 23.989], [7.903, 6.254, 20.405], [8.472, 8.13, 18.029], [10.43, 10.032, 18.931], [10.147, 6.161, 19.073], [9.57, 4.467, 23.634], [2.33, 6.326, 18.136], [6.735, 2.498, 18.189], [3.209, 0.965, 23.82], [0.132, 2.709, 22.93], [9.832, 3.321, 15.762], [7.047, 9.719, 22.277], [8.561, 4.33, 21.88], [2.604, 6.206, 22.009], [8.352, 9.713, 24.0], [0.131, 6.214, 22.933], [0.13, 9.713, 22.942], [6.156, 7.969, 22.901], [0.844, 4.462, 24.706], [4.125, 4.478, 21.954], [4.135, 0.97, 21.968], [7.066, 9.625, 18.141], [9.093, 4.522, 19.884], [3.427, 4.472, 17.866], [3.11, 4.557, 20.007], [9.569, 7.967, 23.642], [9.106, 7.847, 19.904], [3.211, 4.469, 23.818], [7.838, 9.729, 20.143], [7.756, 4.436, 18.334], [2.622, 9.701, 21.982], [10.051, 2.722, 19.257], [5.844, 6.163, 15.058], [4.009, 7.815, 18.173], [5.111, 9.73, 21.445], [0.843, 0.967, 24.716], [9.226, 0.942, 19.941], [5.004, 5.823, 17.677], [3.169, 6.92, 14.895], [2.626, 2.753, 22.002], [1.882, 2.714, 23.867], [0.842, 7.961, 24.714], [8.19, 1.012, 18.086], [1.692, 9.752, 20.048], [0.569, 8.611, 14.638], [0.603, 4.52, 20.69], [2.122, 2.753, 18.254], [7.706, 10.458, 14.567], [7.196, 9.662, 16.076], [5.979, 1.548, 11.881], [6.277, 0.905, 14.209], [1.785, 9.477, 10.566], [10.486, 7.268, 16.772], [7.505, 2.574, 20.183], [2.841, 9.565, 18.311], [2.826, 9.806, 14.568], [6.569, 3.449, 16.362], [8.18, 4.338, 13.686], [6.41, 5.562, 12.64], [0.256, 1.41, 16.943], [8.206, 8.438, 11.137], [0.156, 3.751, 13.14], [8.466, 8.787, 13.93], [8.052, 0.406, 12.371], [4.727, 2.972, 18.256], [2.63, 0.868, 16.35], [9.637, 4.58, 14.636]]}, "structure_after_r2SCAN": {"cell_angstrom": [10.5, 10.5, 30.0], "elements": "O O Si O Si Si Si O O O O Si O O O O O O O Si O Si O Si O Si Si O O Si O Si O O O O O Si O O Si O Si Si O O Si O O O O Si Si O O O Si O Si O O O O O O O O Si O Si Si O O O O O Hf O O Hf Hf Hf O O Hf O O O O O Hf O O Hf Hf Hf Hf O O O O O Hf O Hf O O O Hf O O O O O O O Hf Hf Hf Hf Hf O Hf Hf O O O O O O Hf O O Hf O O O Hf O O Hf O O O Mo O Sr O Sr Sr O O Sr O O Sr Sr O O O O O O Mo", "tags": "10101110010010010110101010010010010000111011101000000100111001110110001011212111111121122221121212111121122121122222111111212111111121111221111111111111111111111111", "positions_angstrom": [[3.363, 1.24, 10.074], [4.858, 1.587, 7.753], [4.845, 6.646, 9.681], [4.294, 5.002, 6.831], [0.452, 3.614, 11.523], [2.764, 1.841, 11.531], [2.677, 5.772, 14.501], [9.667, 4.363, 6.236], [8.791, 8.791, 8.379], [1.199, 2.167, 11.281], [9.619, 6.216, 7.899], [8.195, 3.984, 6.856], [4.003, 5.478, 10.42], [8.882, 0.385, 5.284], [7.023, 5.058, 6.5], [9.643, 3.574, 10.61], [2.601, 3.229, 6.02], [3.037, 0.689, 12.533], [6.916, 3.689, 10.771], [2.325, 1.642, 6.12], [9.847, 7.109, 12.698], [7.65, 1.052, 6.13], [5.199, 8.615, 13.288], [9.894, 7.629, 8.635], [4.753, 8.782, 15.913], [5.708, 5.776, 7.088], [1.197, 8.036, 6.36], [8.975, 6.321, 15.501], [0.794, 8.129, 7.957], [0.125, 5.529, 6.805], [5.646, 7.34, 10.903], [8.999, 10.402, 8.385], [2.305, 1.253, 7.724], [3.27, 4.852, 15.66], [0.942, 1.291, 5.378], [7.701, 0.554, 7.682], [5.988, 5.991, 8.676], [3.509, 1.893, 8.63], [3.334, 8.256, 11.441], [5.432, 9.96, 10.975], [3.034, 4.765, 11.492], [0.524, 9.231, 5.507], [4.864, 8.671, 11.66], [4.931, 7.768, 14.676], [3.209, 5.316, 12.987], [8.339, 3.732, 8.453], [10.114, 8.649, 13.408], [3.242, 3.494, 8.64], [4.696, 9.592, 7.196], [5.389, 7.23, 6.426], [7.774, 2.646, 6.077], [4.857, 0.524, 6.495], [4.173, 8.086, 7.104], [8.367, 5.828, 10.632], [3.883, 7.493, 8.598], [3.593, 0.827, 5.511], [8.246, 4.195, 10.081], [9.33, 1.249, 14.789], [9.137, 7.129, 11.228], [1.544, 5.079, 7.465], [6.196, 0.616, 5.597], [10.391, 9.602, 12.028], [3.632, 3.224, 11.662], [10.354, 7.439, 10.159], [0.556, 6.672, 5.739], [9.283, 0.224, 9.933], [1.528, 4.72, 10.928], [10.387, 0.167, 5.864], [2.803, 8.039, 6.243], [2.924, 4.26, 7.235], [8.91, 9.975, 11.363], [10.269, 0.291, 7.475], [5.392, 3.229, 21.127], [8.853, 1.478, 21.583], [6.46, 4.977, 22.569], [0.873, 8.557, 20.111], [2.185, 6.724, 23.545], [5.413, 6.724, 21.122], [5.941, 1.167, 17.682], [1.896, 6.726, 19.828], [7.065, 5.817, 16.448], [3.947, 1.626, 17.703], [3.432, 1.502, 19.728], [8.831, 8.554, 21.612], [9.87, 1.475, 23.323], [6.03, 8.896, 18.52], [0.974, 1.477, 20.513], [6.458, 1.477, 22.576], [8.656, 3.225, 23.67], [3.514, 8.475, 23.507], [7.348, 6.73, 21.95], [1.063, 5.913, 14.655], [3.475, 8.336, 19.824], [2.185, 10.221, 23.549], [4.459, 8.48, 21.679], [7.348, 3.226, 21.951], [1.826, 3.253, 19.927], [8.654, 6.719, 23.666], [8.148, 6.718, 20.059], [8.823, 8.666, 17.72], [10.863, 10.693, 18.517], [10.422, 6.62, 18.803], [9.872, 4.975, 23.31], [2.608, 6.803, 17.858], [7.055, 3.008, 17.852], [3.51, 1.473, 23.496], [0.433, 3.217, 22.607], [9.834, 3.803, 15.634], [7.348, 10.227, 21.954], [8.853, 4.842, 21.566], [2.909, 6.724, 21.692], [8.653, 10.221, 23.676], [0.432, 6.723, 22.61], [0.432, 10.221, 22.618], [6.457, 8.477, 22.577], [1.145, 4.97, 24.383], [4.444, 4.984, 21.654], [4.444, 1.476, 21.659], [7.389, 10.148, 17.86], [9.372, 4.973, 19.579], [3.74, 4.949, 17.654], [3.406, 5.066, 19.729], [9.87, 8.475, 23.319], [9.364, 8.288, 19.602], [3.512, 4.977, 23.495], [8.195, 10.228, 19.831], [8.072, 4.94, 17.977], [2.94, 10.209, 21.659], [10.38, 3.222, 18.937], [6.046, 6.604, 14.722], [4.322, 8.283, 17.925], [5.43, 10.239, 21.105], [1.144, 1.475, 24.392], [9.568, 1.452, 19.62], [5.295, 6.33, 17.422], [3.364, 7.249, 14.568], [2.951, 3.25, 21.689], [2.184, 3.222, 23.543], [1.144, 8.47, 24.39], [8.508, 1.515, 17.764], [2.016, 10.271, 19.702], [0.768, 8.826, 14.457], [0.896, 5.008, 20.404], [2.444, 3.26, 17.98], [7.924, 10.877, 14.334], [7.324, 10.094, 15.805], [5.977, 1.567, 11.667], [6.572, 1.457, 14.0], [1.832, 9.504, 10.436], [10.813, 7.618, 16.582], [7.847, 3.122, 19.84], [3.193, 10.063, 17.968], [2.948, 10.085, 14.629], [6.782, 4.0, 16.036], [8.34, 4.739, 13.451], [6.238, 5.349, 12.576], [0.567, 1.978, 16.653], [8.239, 8.489, 11.116], [0.287, 3.945, 13.062], [8.638, 9.09, 13.847], [8.086, 0.514, 12.217], [5.06, 3.471, 18.008], [2.936, 1.424, 16.054], [9.767, 5.004, 14.431]]}, "run_times": ["melt and quench of 2 cells with the learned potential PET-MAD, 64 runs (164 atoms): 2,013 to 4,847 s each on 4 vCPUs (AMD EPYC, Intel Xeon).", "r²SCAN relaxation, 128 runs (164 atoms): 104 to 1,006 s each on 16 vCPUs (AMD EPYC, Intel Xeon).", "HSE06 single point, 4 runs (164 atoms): 482 to 941 s each on 16 vCPUs (AMD EPYC, Intel Xeon)."]}